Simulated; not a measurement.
{"series": "Core levels after a step on several surfaces: first MoCl₅ dissociates at its bond to Cl; and in this step the fragment gives Cl to the face", "what_changes": "the surface", "about": "These values are gathered from the members' own records, and the series may have further members that aren't given here. A pair of members is compared in the methods that have both. The methods disagree on it if two put it in opposite orders, each by more than any stated margin, and it's otherwise too close to tell if one is within that margin. Signs are counted likewise. A percentage is null where the mean size is within the margin. Agreement between methods doesn't show that they're right.", "quantities": [{"quantity": "Mo 3d5/2 binding energy from the Fermi level, in eV", "methods_and_checks": ["Plane-wave PAW DFT in VASP 6.6.1, as the difference of total energies with and without a core hole, corrected on a surface for the hole's periodic images. Each functional takes the same structure, which r²SCAN+rVV10 in our DFT code relaxed, mostly from a learned potential's proposal. Each element's binding energies are tied to one measured line, so the functionals' agreement on their size shows little, and it's their changes between members that test them. The runs have a frozen core, and on our test molecules r²SCAN's 2p shifts of Al, Si, P and S were on average 6 to 7% larger than all-electron PySCF's, by up to 0.6 eV, and some metals' were off by as large a share or more. A small shift whose initial- and final-state parts nearly cancel can be off by a larger one. A member with unlike atoms of an element gives the sort that its note names. Unless the quantity names an element, that atom can be of another element from one member to the next, as the one that binds comes first. Outside metals each face has its own zero, its vacuum level, so a change of binding energy between faces includes that of their potentials, and spectra wouldn't show it as it stands. Members can differ in their site and coverage, and their own records have the known errors."], "members": [{"member": "bare Al(111)", "note": "3d5/2 of Mo in Cl3Mo, bonded to 3 Cl, and to 7 Al of the surface; its own record has a doubt; its sort is unchecked against measurements", "r²SCAN": 227.35, "RPBE": 227.33, "PBEsol": 227.33}, {"member": "bare Co(0001)", "note": "3d5/2 of Mo in Cl3Mo, bonded to 3 Cl, and to 2 Co of the surface; its own record has a doubt; its sort is unchecked against measurements", "r²SCAN": 228.3, "RPBE": 228.38, "PBEsol": 228.42}, {"member": "bare Cu(111)", "note": "3d5/2 of Mo in Cl3Mo, bonded to 3 Cl, and to 4 Cu of the surface; its own record has a doubt; its sort is unchecked against measurements", "r²SCAN": 227.89, "RPBE": 227.99, "PBEsol": 228.03}, {"member": "bare Ir(111)", "note": "3d5/2 of Mo in Cl3Mo, bonded to 3 Cl, and to 3 Ir of the surface; its sort is unchecked against measurements", "r²SCAN": 228.68, "RPBE": 228.57, "PBEsol": 228.57}, {"member": "bare Mo(110)", "note": "3d5/2 of Mo in Cl3Mo, bonded to 3 Cl, and to 3 Mo of the surface; its own record has a doubt; its sort is unchecked against measurements", "r²SCAN": 227.62, "RPBE": 227.62, "PBEsol": 227.64}, {"member": "bare Ru(0001)", "note": "3d5/2 of Mo in Cl3Mo, bonded to 3 Cl, and to 4 Ru of the surface; its own record has a doubt; its sort is unchecked against measurements", "r²SCAN": 228.14, "RPBE": 228.07, "PBEsol": 228.08}, {"member": "bare W(110)", "note": "3d5/2 of Mo in Cl3Mo, bonded to 3 Cl, and to 4 W of the surface; its sort is unchecked against measurements", "r²SCAN": 227.62, "RPBE": 227.57, "PBEsol": 227.58}], "agreement": {"margin": 0.1, "all methods": {"on_each_member's_sign": {"agree": 7, "disagree": 0}, "on_each_pair's_order": {"agree": 19, "disagree": 0, "too_close_to_tell": 2}}, "RPBE against r²SCAN": {"on_each_member's_sign": {"agree": 7, "disagree": 0}, "on_each_pair's_order": {"agree": 19, "disagree": 0, "too_close_to_tell": 2}, "mean_difference": -0.01, "mean_absolute_difference_as_percent_of_the_mean_size": 0.0, "mean_absolute_difference_in_changes_between_members_as_percent_of_their_mean_size": 16.7}, "PBEsol against r²SCAN": {"on_each_member's_sign": {"agree": 7, "disagree": 0}, "on_each_pair's_order": {"agree": 19, "disagree": 0, "too_close_to_tell": 2}, "mean_difference": 0.00714, "mean_absolute_difference_as_percent_of_the_mean_size": 0.0, "mean_absolute_difference_in_changes_between_members_as_percent_of_their_mean_size": 19.9}}}, {"quantity": "Cl 2p3/2 binding energy from the Fermi level, in eV", "methods_and_checks": ["Plane-wave PAW DFT in VASP 6.6.1, as the difference of total energies with and without a core hole, corrected on a surface for the hole's periodic images. Each functional takes the same structure, which r²SCAN+rVV10 in our DFT code relaxed, mostly from a learned potential's proposal. Each element's binding energies are tied to one measured line, so the functionals' agreement on their size shows little, and it's their changes between members that test them. The runs have a frozen core, and on our test molecules r²SCAN's 2p shifts of Al, Si, P and S were on average 6 to 7% larger than all-electron PySCF's, by up to 0.6 eV, and some metals' were off by as large a share or more. A small shift whose initial- and final-state parts nearly cancel can be off by a larger one. A member with unlike atoms of an element gives the sort that its note names. Unless the quantity names an element, that atom can be of another element from one member to the next, as the one that binds comes first. Outside metals each face has its own zero, its vacuum level, so a change of binding energy between faces includes that of their potentials, and spectra wouldn't show it as it stands. Members can differ in their site and coverage, and their own records have the known errors."], "members": [{"member": "bare Al(111)", "note": "2p3/2 of Cl, bonded to 2 Al of the surface; its own record has a doubt; its sort is unchecked against measurements", "r²SCAN": 199.18, "RPBE": 199.13, "PBEsol": 199.17}, {"member": "bare Co(0001)", "note": "2p3/2 of Cl, bonded to 3 Co of the surface; its own record has a doubt; its sort is unchecked against measurements", "r²SCAN": 198.53, "RPBE": 198.6, "PBEsol": 198.65}, {"member": "bare Cu(111)", "note": "2p3/2 of Cl, bonded to 3 Cu of the surface; its sort is unchecked against measurements", "r²SCAN": 198.29, "RPBE": 198.35, "PBEsol": 198.37}, {"member": "bare Ir(111)", "note": "2p3/2 of Cl, bonded to 3 Ir of the surface; its sort is unchecked against measurements", "r²SCAN": 198.64, "RPBE": 198.73, "PBEsol": 198.79}, {"member": "bare Mo(110)", "note": "2p3/2 of Cl, bonded to 3 Mo of the surface; its own record has a doubt; its sort is unchecked against measurements", "r²SCAN": 199.3, "RPBE": 199.32, "PBEsol": 199.37}, {"member": "bare Ru(0001)", "note": "2p3/2 of Cl, bonded to 3 Ru of the surface; its own record has a doubt; its sort is unchecked against measurements", "r²SCAN": 198.79, "RPBE": 198.87, "PBEsol": 198.93}, {"member": "bare W(110)", "note": "2p3/2 of Cl, bonded to 3 W of the surface; its sort is unchecked against measurements", "r²SCAN": 199.47, "RPBE": 199.52, "PBEsol": 199.55}], "agreement": {"margin": 0.1, "all methods": {"on_each_member's_sign": {"agree": 7, "disagree": 0}, "on_each_pair's_order": {"agree": 21, "disagree": 0}}, "RPBE against r²SCAN": {"on_each_member's_sign": {"agree": 7, "disagree": 0}, "on_each_pair's_order": {"agree": 21, "disagree": 0}, "mean_difference": 0.0457, "mean_absolute_difference_as_percent_of_the_mean_size": 0.0, "mean_absolute_difference_in_changes_between_members_as_percent_of_their_mean_size": 10.0}, "PBEsol against r²SCAN": {"on_each_member's_sign": {"agree": 7, "disagree": 0}, "on_each_pair's_order": {"agree": 21, "disagree": 0}, "mean_difference": 0.09, "mean_absolute_difference_as_percent_of_the_mean_size": 0.0, "mean_absolute_difference_in_changes_between_members_as_percent_of_their_mean_size": 11.7}}}, {"quantity": "shift from the substrate's own line, of a surface atom that the species has changed, in eV", "methods_and_checks": ["Plane-wave PAW DFT in VASP 6.6.1, as the difference of total energies with and without a core hole, corrected on a surface for the hole's periodic images. Each functional takes the same structure, which r²SCAN+rVV10 in our DFT code relaxed, mostly from a learned potential's proposal. Each element's binding energies are tied to one measured line, so the functionals' agreement on their size shows little, and it's their changes between members that test them. The runs have a frozen core, and on our test molecules r²SCAN's 2p shifts of Al, Si, P and S were on average 6 to 7% larger than all-electron PySCF's, by up to 0.6 eV, and some metals' were off by as large a share or more. A small shift whose initial- and final-state parts nearly cancel can be off by a larger one. A member with unlike atoms of an element gives the sort that its note names. Unless the quantity names an element, that atom can be of another element from one member to the next, as the one that binds comes first. Outside metals each face has its own zero, its vacuum level, so a change of binding energy between faces includes that of their potentials, and spectra wouldn't show it as it stands. Members can differ in their site and coverage, and their own records have the known errors."], "members": [{"member": "bare Al(111)", "note": "2p3/2 of surface Al bonded to 5 Al, and to Cl and Mo of the species; its own record has a doubt; its sort is unchecked against measurements", "r²SCAN": 0.4, "RPBE": 0.41, "PBEsol": 0.43}, {"member": "bare Co(0001)", "note": "2p3/2 of surface Co bonded to 9 Co, and to Mo of the species; its own record has a doubt; its sort is unchecked against measurements", "r²SCAN": 0.25, "RPBE": 0.29, "PBEsol": 0.29}, {"member": "bare Cu(111)", "note": "2p3/2 of surface Cu bonded to 9 Cu, and to Cl of the species; its sort is unchecked against measurements", "r²SCAN": -0.18, "RPBE": -0.2, "PBEsol": -0.19}, {"member": "bare Ir(111)", "note": "4f7/2 of surface Ir bonded to 9 Ir, and to Cl and Mo of the species; its sort is unchecked against measurements", "r²SCAN": -0.21, "RPBE": -0.21, "PBEsol": -0.2}, {"member": "bare Mo(110)", "note": "3d5/2 of surface Mo bonded to 10 Mo, and to Mo and Cl of the species; its own record has a doubt; its sort is unchecked against measurements", "r²SCAN": -0.14, "RPBE": -0.14, "PBEsol": -0.14}, {"member": "bare Ru(0001)", "note": "3d5/2 of surface Ru bonded to 9 Ru, and to Mo of the species; its own record has a doubt; its sort is unchecked against measurements", "r²SCAN": -0.18, "RPBE": -0.18, "PBEsol": -0.18}, {"member": "bare W(110)", "note": "4f7/2 of surface W bonded to 10 W, and to Cl of the species; its sort is unchecked against measurements", "r²SCAN": -0.21, "RPBE": -0.2, "PBEsol": -0.18}], "agreement": {"margin": 0.1, "all methods": {"on_each_member's_sign": {"agree": 7, "disagree": 0}, "on_each_pair's_order": {"agree": 11, "disagree": 0, "too_close_to_tell": 10}}, "RPBE against r²SCAN": {"on_each_member's_sign": {"agree": 7, "disagree": 0}, "on_each_pair's_order": {"agree": 11, "disagree": 0, "too_close_to_tell": 10}, "mean_difference": 0.00571, "mean_absolute_difference_as_percent_of_the_mean_size": 5.1, "mean_absolute_difference_in_changes_between_members_as_percent_of_their_mean_size": 7.5}, "PBEsol against r²SCAN": {"on_each_member's_sign": {"agree": 7, "disagree": 0}, "on_each_pair's_order": {"agree": 11, "disagree": 0, "too_close_to_tell": 10}, "mean_difference": 0.0143, "mean_absolute_difference_as_percent_of_the_mean_size": 7.6, "mean_absolute_difference_in_changes_between_members_as_percent_of_their_mean_size": 8.6}}}]}